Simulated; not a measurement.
{"formula": "Na2LiAcBr6", "space_group": "R3", "property": "band gap", "method": {"name": "HSE06, without phonons or spin–orbit coupling, but for the values that name the coupling", "program": "dft"}, "notes": ["The change that spin–orbit coupling makes to the gap is from HSE06 made self-consistent with it."], "values": {"band_gap_eV": 5.78, "gap_type": "direct", "valence_top_at": "Γ", "conduction_bottom_at": "Γ", "least_direct_gap_eV": 5.78, "band_gap_with_spin_orbit_eV": 5.61, "least_direct_gap_with_spin_orbit_eV": 5.61}, "structure": {"cell": {"a": 7.334, "c": 19.851}, "sites": [["Na", "3a", 0, 0, 0], ["Na", "3a", 0, 0, 0.4973], ["Li", "3a", 0, 0, 0.6965], ["Ac", "3a", 0, 0, 0.196], ["Br", "9b", 0.0224, 0.6835, 0.7633], ["Br", "9b", 0.0343, 0.3748, 0.2691]], "relaxed_in": "r²SCAN+rVV10", "starting_structure": "a calculated one from the Alexandria database"}, "ground_state": {"method": "r²SCAN+rVV10", "program": "dft", "energy_above_hull_meV_per_atom": 83, "band_gap_eV": 5.22, "band_gap_with_spin_orbit_eV": 5.07, "magnetic_order": "none"}, "notes_on_the_results": {"on_the_method": {"known_error": "In our tests on ten ionic halides to which it gave 4 to 6 eV, HSE06 was 1.1 to 2.6 eV narrower than the measured band gap."}}, "run_times": {"this_property": ["HSE06 single point with band energies (10 atoms, 16 k-points, bands at 3 k-points): 31 s on 16 vCPUs (Intel Xeon).", "HSE06 single point (10 atoms, 16 k-points): 11 s on 16 vCPUs (Intel Xeon).", "HSE06+SOC single point (10 atoms, 16 k-points): 2.5 min on 32 vCPUs (Intel Xeon).", "Together these used 92 vCPU-minutes."]}}